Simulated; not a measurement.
{"formula": "Pd5PtZn6", "space_group": "Immm", "property": "relaxed structure and formation energy", "method": {"name": "r²SCAN", "program": "dft", "known_error": "On alloys and other crystals with few anions or none in our tests, it missed measured formation enthalpies by 0.05 eV per atom and volumes by 1.5% on average. Its competing phases and elements may have used any of our builds. Put on one zero, their energies agreed within 0.13 meV per atom in nine of ten, but about one magnetic run in fifty ended in another state."}, "notes": ["A learned potential took the relaxation's first steps, and DFT finished it. No distortion of lower symmetry was looked for, except any that an order of spins or orbitals brings, so the crystal may be unstable against one.", "The values with spin–orbit coupling rest on a further run, with no atom moved. All the others leave it out.", "The hull is built from a list of measured and predicted phases of these elements, in the same method. Most of those were relaxed by a learned potential and then loosely by DFT, which in a few left the potential's cell as it was.", "In our tests the cohesive energies of 22 transition metals missed by 0.4 eV per atom on average, and a compound carries its elements' errors in proportion.", "The states at the Fermi level are averaged over about 0.1 eV.", "A label such as Pd1 counts that element's sites, in the structure's order.", "The formation energy is relative to fcc Pd (ferromagnetic in r²SCAN, unlike the real metal; the moments lower that metal by about 10 meV per Pd atom), fcc Pt and hcp Zn.", "Our list of phases has no other structure of this formula, so none was compared."], "caution": "Some of these results are doubtful; see the notes after them.", "structure": {"cell": {"a": 4.381, "b": 5.814, "c": 13.148}, "sites": [["Pd", "2a", 0, 0, 0], ["Pd", "4i", 0, 0, 0.3317], ["Pd", "4j", 0.5, 0, 0.1674], ["Pt", "2d", 0.5, 0, 0.5], ["Zn", "4h", 0, 0.2494, 0.5], ["Zn", "8l", 0, 0.2503, 0.1663]], "relaxed_in": "r²SCAN", "before_relaxation": {"source": "a calculated one from the Alexandria database", "space_group": "Immm", "cell": {"a": 4.444, "b": 5.863, "c": 13.328}, "sites": [["Pd", "2a", 0, 0, 0], ["Pd", "4i", 0, 0, 0.3318], ["Pd", "4j", 0.5, 0, 0.1673], ["Pt", "2d", 0.5, 0, 0.5], ["Zn", "4h", 0, 0.2493, 0.5], ["Zn", "8l", 0, 0.2502, 0.1662]]}}, "values": {"formation_energy_eV_per_atom": -0.597, "energy_above_hull_meV_per_atom": 9, "cohesive_energy_eV_per_atom": 3.51, "band_gap_eV": 0.0, "states_at_fermi_level_per_eV_per_atom": 0.3, "unenhanced_sommerfeld_coefficient_mJ_per_K2_per_mol_of_atoms": 0.71, "density_g_per_cm3": 11.1, "volume_Å3_per_atom": 13.96, "magnetic_order": "none", "formation_energy_with_spin_orbit_eV_per_atom": -0.589, "band_gap_with_spin_orbit_eV": 0.0, "states_at_fermi_level_with_spin_orbit_per_eV_per_atom": 0.31, "dimensions_of_bonding": 3, "is_polar": false, "nearest_neighbours_Å": {"Pd–Zn": 2.62, "Pt–Zn": 2.63}, "neighbours": {"Pd1": "8 Zn at 2.63 Å, 2 Pt at 2.91 Å and 4 Pd at 3.11 Å", "Pd2": "8 Zn (2 at 2.62, 4 at 2.63 and 2 at 2.65 Å) and 4 Pd (2 at 2.91 and 2 at 3.08 Å)", "Pd3": "8 Zn (2 at 2.62, 4 at 2.63 and 2 at 2.64 Å) and 6 Pd (2 at 2.91, 2 at 3.08 and 2 at 3.11 Å)", "Pt": "8 Zn at 2.63 Å and 2 Pd at 2.91 Å", "Zn1": "2 Pt at 2.63 Å, 6 Pd (2 at 2.63, 2 at 2.64 and 2 at 2.65 Å) and 6 Zn (1 at 2.90, 1 at 2.91 and 4 at 3.10 Å)", "Zn2": "7 Pd (2 at 2.62 and 5 at 2.63 Å), 1 Pt at 2.63 Å and 6 Zn (1 at 2.90, 1 at 2.91 and 4 at 3.10 Å)"}, "lowest_mixture_of_other_formulas": [{"formula": "PdZn", "space_group": "P4/mmm", "share_of_atoms": 0.667, "formation_energy_eV_per_atom": -0.596, "structure_is_from": "the Materials Project"}, {"formula": "PdPtZn2", "space_group": "I4/mmm", "share_of_atoms": 0.333, "formation_energy_eV_per_atom": -0.626, "structure_is_from": "our own calculations"}], "energy_above_that_mixture_meV_per_atom": 9}, "notes_on_the_results": {"notes": ["In a separate calculation of its elastic constants at 0 K, a strain lowered the structure's energy, so it came out mechanically unstable. These values are for it undistorted.", "The relaxed crystal is itself among the listed phases, one from Alexandria.", "No lower state came from starting with parallel spins."]}, "run_times": {"relaxation_and_ground_state": ["The learned potential PET-MAD, first guess at the structure, which DFT may not use (12 atoms): 11 s on 4 vCPUs (AMD EPYC).", "r²SCAN single point, 5 runs (12 atoms): from 12 s (200 k-points, light settings) to 31 s (540 k-points) on 4 vCPUs (AMD EPYC), summing to 1.7 min.", "r²SCAN relaxation, 2 runs (12 atoms): 16 s (540 k-points, 4 steps) and 17 s (240 k-points, 7 steps) on 16 vCPUs (AMD EPYC).", "r²SCAN single point with band energies (12 atoms, 243 k-points, bands at 235 k-points): 16 s on 16 vCPUs (AMD EPYC).", "r²SCAN single point with density of states (12 atoms, 135 k-points, 1,080-point k-mesh for the density of states): 13 s on 16 vCPUs (AMD EPYC).", "r²SCAN+SOC single point with density of states (12 atoms, 135 k-points, 1,080-point k-mesh for the density of states): 40 s on 16 vCPUs (AMD EPYC).", "Together these used 35 vCPU-minutes."]}}